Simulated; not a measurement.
{"material": "P6₃/mmc Cr₂AlC(0001) on Pm-3n Nb₃Ge(111)", "family": "joints between two conductors", "design": {"substrate": "Nb3Ge", "film": "Cr2AlC", "fit": 1}, "method": "One abrupt interface between two stoichiometric slabs in vacuum, at 0 K, with the film strained to the substrate. Indices are on the axes of each space group's standard setting. Each crystal was relaxed beforehand in r²SCAN+rVV10 in VASP. The learned potential PET-MAD ranked its faces and endings, and with D3 chose the arrangement, and but for magnetic metals and some other magnets set the film's thinning and inner displacements and each slab's far face, which DFT holds as they are. r²SCAN+rVV10 in our DFT code (PAW, 480 eV, dipole correction) relaxed up to 6 Å on each side of the interface, and the same atoms of each slab alone, for up to three pairs of endings. The values are those of the pair with the highest work of separation less the cost of its two cuts, which is the potential's less what the bare slabs gain in DFT.", "check_against_measurements": {"summary": "The works were compared with published values for 30 pairs. The 6 pairs of solid elements, whose values rest on estimated surface energies, were 0.27 J/m² off (root mean square), but the 24 of a metal on a carbide, nitride or boride, mostly measured as liquid drops and then raised by 28% (the median by which the solid metals' calculated surface energies exceed their liquids' measured surface tensions), were 1.3 J/m² too high on average, and their differences hardly beat predicting none (1.15 against 1.26 J/m²). The work functions of 41 faces, nearly all of elements, were 0.31 eV off, and 0.11 eV too low on average. Works between other compounds, and the distance, are unchecked. About a fifth of the library was added after this comparison: most of its magnets, ordered alloys and semimetals, every crystal of over 24 atoms, and those with Pr, Nd or a noble gas.", "properties": {"work of separation": {"bar": "missed, with an error in a change of 1.18 J/m², against a bar of 0.45 and 1.44 for predicting no change", "least_change_taken_as_resolved": "1.45 J/m²"}, "contact potential": {"bar": "missed, with an error in a change of 0.41 eV, against a bar of 0.30 and 0.82 for predicting no change", "least_change_taken_as_resolved": "0.45 eV"}}}, "warnings": ["Cr₂AlC is taken to have no magnetic order, and so has no spin here, whether or not r²SCAN would give it a moment.", "Nothing tests how far the two crystals would react in time, or whether this interface could be grown. Other faces, endings or oxygen contents can give very different values."], "substrate": {"formula": "Nb3Ge", "space_group": "Pm-3n", "lattice_lengths_A": [5.134, 5.134, 5.134], "face": "(111)", "cells_in_the_ending": 1, "outer_planes_before_relaxing": "Ge, Nb₃ at 0.7 Å, Ge at 1.5 Å, Nb₃ at 2.2 Å", "on_the_relaxed_bare_face": "each element's outermost atom lies at a depth of 0.0 Å for Ge and 0.6 Å for Nb", "bare_work_function_eV": 3.98}, "film": {"formula": "Cr2AlC", "space_group": "P6_3/mmc", "lattice_lengths_A": [2.824, 2.824, 12.603], "face": "(0001)", "cells_in_the_ending": 1, "outer_planes_before_relaxing": "Cr, C at 1.1 Å, Cr at 2.1 Å", "on_the_relaxed_bare_face": "each element's outermost atom lies at a depth of 0.0 Å for Cr, 1.0 Å for C and 4.3 Å for Al", "note": "The lattice lengths are the unstrained crystal's, and the bare levels the strained film's.", "bare_work_function_eV": 4.81}, "fit": "7 cells of Cr₂AlC(0001) on 1 of Nb₃Ge(111), with [1-540] along [10-1], in 45.6 Å² and 88 atoms; the film is strained by −2.8% and −2.8% in the plane and +1.3% along its normal", "values": {"work_of_separation_J_per_m2": 4.44, "shortest_distance_across_A": 2.46, "contact_potential_eV": 0.83}, "standard_errors": {"work_of_separation_J_per_m2": 0.01, "contact_potential_eV": 0.15, "shortest_distance_across_A": 0.01}, "definitions": {"work_of_separation_J_per_m2": "The energy to part the interface into two relaxed slabs, with the film still strained.", "shortest_distance_across_A": "The shortest distance between an atom of the substrate and one of the film.", "contact_potential_eV": "The film's work function less the substrate's, on the bare faces that join.", "standard_errors": "Rough allowances for tied endings, a field in a slab, charge in r²SCAN's bands or a semimetal's gap on the k-mesh. They aren't statistical, and leave out the method's own error."}, "search": ["the learned potential PET-MAD, with D3's dispersion, relaxed 128 placings of 4 pairs of endings, and has a work of separation of 4.56 J/m² for this one", "Nb₃Ge ends, before relaxing and in one cell of its face, in Ge, Nb₃ at 0.7 Å, Ge at 1.5 Å, Nb₃ at 2.2 Å", "Cr₂AlC ends, before relaxing and in one cell of its face, in Cr, C at 1.1 Å, Cr at 2.1 Å"], "other_endings": ["in the same DFT with Nb₃Ge ending in Nb₃, Ge at 0.7 Å, Nb₃ at 1.5 Å, Ge at 2.2 Å, which ranks 0.01 J/m² behind: contact potential +1.13 eV and work of separation 4.42 J/m², with a bare work function of 3.68 eV for Nb₃Ge and Cr–Nb nearest across (its joined cell's furthest atom, of Nb, moved 0.39 Å)", "in the same DFT with Nb₃Ge ending in Nb₃, Ge at 0.7 Å, Nb₃ at 1.5 Å, Ge at 2.2 Å and Cr₂AlC ending in Al, Cr at 2.1 Å, which ranks 1.17 J/m² behind: contact potential +0.77 eV and work of separation 3.22 J/m², with a bare work function of 3.68 eV for Nb₃Ge, a bare work function of 4.44 eV for Cr₂AlC and Al–Nb nearest across (its joined cell's furthest atom, of Al, moved 1.18 Å)", "another pair of endings ties with the first, in this ranking or in the potential's alone, so its values could have come first"], "bonding": "shortest distance across 2.46 Å (Cr–Ge, the film's atom first); contacts within 1.17 times their covalent radii and 0.7 Å of both atoms' shortest: Cr–Ge 6.6 per nm² at 2.46 Å, Cr–Nb 19.7 per nm² at 2.57–2.75 Å", "structure": {"cell_A": [[7.26, 0.0, 0.0], [-3.63, 6.287, 0.0], [0.0, 0.0, 38.4]], "symbols": "Nb Nb Nb Ge Nb Nb Nb Ge Nb Nb Nb Ge Nb Nb Nb Ge Nb Nb Nb Ge Nb Nb Nb Ge Nb Nb Nb Ge Nb Nb Nb Ge Al Cr C Cr Al Cr C Cr Al Cr C Cr Al Cr C Cr Al Cr C Cr Al Cr C Cr Al Cr C Cr Al Cr C Cr Al Cr C Cr Al Cr C Cr Al Cr C Cr Al Cr C Cr Al Cr C Cr Al Cr C Cr", "substrate_atoms": 32, "positions_from_the_learned_potential_A": [[2.98, 4.74, 7.63], [1.68, 0.22, 7.63], [6.24, 1.35, 7.63], [3.63, 2.1, 8.35], [1.0, 5.73, 8.91], [-1.83, 4.29, 8.91], [0.83, 2.57, 8.91], [0.0, 0.0, 9.85], [2.74, 0.49, 10.42], [5.47, 2.13, 10.42], [2.68, 3.67, 10.42], [0.0, 4.19, 11.21], [0.91, 1.6, 11.93], [1.79, 6.28, 11.92], [-2.7, 4.7, 11.92], [3.63, 2.1, 12.65], [-0.91, 2.6, 13.41], [1.83, 4.2, 13.4], [-0.92, 5.77, 13.41], [3.63, 6.28, 14.14], [4.53, 3.67, 14.86], [1.81, 2.08, 14.86], [4.55, 0.52, 14.86], [-0.0, 4.19, 15.58], [2.68, 4.64, 16.33], [-1.74, 6.28, 16.33], [-0.94, 1.64, 16.34], [3.63, 2.09, 17.08], [0.81, 5.85, 17.86], [-1.84, 4.06, 17.86], [1.03, 2.66, 17.86], [3.63, 6.28, 18.15], [1.56, 0.29, 30.77], [-2.59, 5.08, 28.59], [-1.04, 5.38, 27.51], [1.56, 0.29, 26.4], [-2.58, 5.08, 24.29], [1.6, 0.31, 22.22], [-1.01, 5.41, 21.06], [-2.6, 5.11, 20.06], [3.12, 4.78, 30.77], [2.59, 3.28, 28.59], [4.15, 3.58, 27.51], [3.11, 4.78, 26.4], [2.59, 3.27, 24.29], [3.12, 4.74, 22.21], [4.16, 3.56, 21.02], [2.59, 3.29, 19.82], [6.23, 1.19, 30.77], [2.08, 5.98, 28.59], [3.63, 6.28, 27.51], [6.22, 1.19, 26.4], [2.07, 5.98, 24.29], [6.19, 1.21, 22.22], [-3.63, 6.28, 21.23], [2.11, 5.98, 20.06], [1.04, 2.99, 30.77], [0.52, 1.49, 28.59], [2.08, 1.79, 27.51], [1.04, 2.98, 26.4], [0.52, 1.5, 24.29], [1.04, 2.99, 22.17], [2.09, 1.81, 21.02], [0.51, 1.47, 20.06], [0.52, 5.68, 30.77], [0.0, 4.18, 28.59], [1.56, 4.48, 27.51], [0.52, 5.68, 26.4], [0.0, 4.18, 24.28], [0.52, 5.69, 22.17], [1.57, 4.45, 21.06], [0.0, 4.19, 19.92], [3.63, 2.09, 30.77], [3.11, 0.59, 28.59], [4.67, 0.89, 27.51], [3.63, 2.09, 26.4], [3.13, 0.6, 24.29], [3.64, 2.09, 22.12], [4.65, 0.9, 21.02], [3.12, 0.59, 19.83], [-1.55, 3.88, 30.77], [5.19, 2.39, 28.59], [-0.52, 2.68, 27.51], [-1.55, 3.88, 26.4], [5.18, 2.4, 24.29], [-1.55, 3.89, 22.17], [-0.55, 2.7, 21.06], [5.19, 2.39, 19.82]], "relaxed_positions_A": [[2.98, 4.74, 7.63], [1.68, 0.22, 7.63], [6.24, 1.35, 7.63], [3.63, 2.1, 8.35], [1.0, 5.73, 8.91], [-1.83, 4.29, 8.91], [0.83, 2.57, 8.91], [0.0, 0.0, 9.85], [2.74, 0.49, 10.42], [5.47, 2.13, 10.42], [2.68, 3.67, 10.42], [0.0, 4.19, 11.21], [0.91, 1.6, 11.93], [1.79, 6.28, 11.92], [-2.7, 4.7, 11.92], [3.63, 2.1, 12.65], [-0.93, 2.59, 13.42], [1.85, 4.18, 13.42], [-0.92, 5.79, 13.42], [3.63, 6.29, 14.14], [4.53, 3.7, 14.89], [1.79, 2.07, 14.89], [4.57, 0.52, 14.89], [0.0, 4.19, 15.56], [2.65, 4.65, 16.35], [-1.73, 6.25, 16.35], [-0.92, 1.67, 16.35], [3.63, 2.09, 17.11], [0.78, 5.83, 17.87], [-1.81, 4.04, 17.87], [1.03, 2.7, 17.87], [3.63, 6.29, 18.15], [1.56, 0.3, 30.75], [-2.59, 5.09, 28.57], [-1.03, 5.39, 27.48], [1.56, 0.3, 26.37], [-2.58, 5.09, 24.28], [1.6, 0.32, 22.2], [-1.03, 5.41, 21.04], [-2.61, 5.12, 20.06], [3.12, 4.79, 30.75], [2.6, 3.29, 28.57], [4.15, 3.59, 27.48], [3.11, 4.79, 26.37], [2.59, 3.27, 24.28], [3.11, 4.75, 22.2], [4.16, 3.57, 21.02], [2.59, 3.31, 19.86], [6.23, 1.2, 30.75], [2.08, 5.99, 28.57], [3.63, 6.29, 27.48], [6.23, 1.2, 26.37], [2.07, 5.98, 24.28], [6.19, 1.22, 22.2], [-3.63, 6.29, 21.23], [2.11, 5.99, 20.06], [1.04, 2.99, 30.75], [0.52, 1.5, 28.57], [2.08, 1.79, 27.48], [1.04, 2.99, 26.37], [0.52, 1.51, 24.28], [1.04, 3.0, 22.15], [2.09, 1.82, 21.02], [0.51, 1.46, 20.06], [0.52, 5.69, 30.75], [0.0, 4.19, 28.57], [1.56, 4.49, 27.48], [0.52, 5.69, 26.37], [0.0, 4.19, 24.27], [0.51, 5.69, 22.15], [1.57, 4.47, 21.04], [0.0, 4.19, 19.94], [3.64, 2.1, 30.75], [3.12, 0.6, 28.57], [4.67, 0.9, 27.48], [3.63, 2.09, 26.37], [3.13, 0.6, 24.28], [3.63, 2.09, 22.12], [4.64, 0.9, 21.02], [3.1, 0.59, 19.86], [-1.55, 3.89, 30.75], [5.19, 2.39, 28.57], [-0.52, 2.69, 27.48], [-1.55, 3.89, 26.37], [5.17, 2.41, 24.28], [-1.55, 3.88, 22.15], [-0.54, 2.69, 21.05], [5.2, 2.39, 19.86]], "largest_force_eV_per_A": 0.035}, "run_times": ["structure search with the learned potential PET-MAD and D3 (88 atoms): 280 s on 16 vCPUs (AMD EPYC).", "r²SCAN+rVV10 relaxation of a slab in our DFT code, 7 runs (32 to 88 atoms): 55 to 694 s each on 16 vCPUs (AMD EPYC, Intel Xeon).", "r²SCAN+rVV10 single point of a slab in our DFT code, 7 runs (32 to 88 atoms): 50 to 324 s each on 16 vCPUs (Intel Xeon)."]}